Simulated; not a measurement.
{"formula": "Rh4GaAs", "space_group": "Pmc2_1", "property": "orbital make-up of the electronic states", "method": {"name": "r²SCAN, with Löwdin's projections of the states", "program": "our DFT code", "known_error": "In our tests on 61 crystals, our DFT code and VASP agreed within 0.05 eV on a centre and 1 point on a share nine times in ten, but another choice of orbitals often changes a share by 10 to 60% of itself, and typically moves a centre by 0.1 eV, or by 0.3 for an early metal's d and 0.7 for a metal's p."}, "notes": ["Our DFT code projects the states on free atoms' orbitals, made orthogonal by Löwdin's method, and our own script averages over energy, so counts and shares are approximate.", "A shell's centre is the mean energy of the middle 80% of its filled states, over all its element's atoms, and its marks are the means around their 10% and 90% points. Its count includes its share of the bonds, so a formally empty shell has one too.", "Energies are from the Fermi level, and states are counted down to −12 eV, or −17 for Ga 4s, Ga 4p, As 4s and As 4p. A shell may have gaps between its marks, so its centre is a mean and needn't be a level. Weight in a distant band can pull a mark far out, and the centre too.", "Densities of states are of both spins, and are converged to about 5%, except beside narrow peaks and in dips. Those at the Fermi level are averaged over about 0.1 eV, so beside a steep edge they take in its tail.", "The rest of the states lies in shells that aren't named, such as most elements' outer s, or in no orbital, as between the atoms. Most metals' empty p shells aren't projected on, so their neighbours' counts and shares take in part of that weight."], "values": {"filled_shells": {"Rh 4d": {"electrons_per_atom": 8.3, "centre_eV": -2.68, "lower_mark_eV": -5.2, "upper_mark_eV": -0.7}, "Ga 4s": {"electrons_per_atom": 1.1, "centre_eV": -7.45, "lower_mark_eV": -8.7, "upper_mark_eV": -2.9}, "Ga 4p": {"electrons_per_atom": 2.1, "centre_eV": -3.9, "lower_mark_eV": -6.6, "upper_mark_eV": -1.4}, "As 4s": {"electrons_per_atom": 1.5, "centre_eV": -12.74, "lower_mark_eV": -13.4, "upper_mark_eV": -7.2}, "As 4p": {"electrons_per_atom": 3.2, "centre_eV": -5.52, "lower_mark_eV": -7.0, "upper_mark_eV": -2.3}}, "states_at_the_fermi_level_per_eV_per_atom": 0.8, "mean_states_per_eV_per_atom_in_ranges_from_the_fermi_level": {"−1.5 to 0 eV": 1.02, "−0.3 to 0 eV": 0.64, "0 to 0.3 eV": 0.8, "0 to 1.5 eV": 0.45}, "shares_at_the_fermi_level_percent": {"Rh 4d": 90, "As 4p": 3, "Ga 4p": 2, "Ga 4s": 1, "As 4s": 1, "the rest": 3}, "states_at_the_fermi_level_per_eV_per_atom_of_its_element": {"Rh 4d": 1.09, "Ga 4s": 0.045, "Ga 4p": 0.12, "As 4s": 0.032, "As 4p": 0.14}}, "structure": {"cell": {"a": 4.02, "b": 7.587, "c": 5.5}, "sites": [["Rh", "2a", 0, 0.0521, 0], ["Rh", "2a", 0, 0.311, 0.3625], ["Rh", "2b", 0.5, 0.1717, 0.6805], ["Rh", "2b", 0.5, 0.4592, 0.0658], ["Ga", "2a", 0, 0.3625, 0.8091], ["As", "2b", 0.5, 0.1539, 0.2328]], "relaxed_in": "r²SCAN", "starting_structure": "a calculated one from the Materials Project"}, "ground_state": {"method": "r²SCAN", "program": "our DFT code", "energy_above_hull_meV_per_atom": 60, "magnetic_order": "none"}, "notes_on_the_results": {"notes": ["Within 1.5 eV of the Fermi level the density of states, per eV and atom and averaged over about 0.1 eV, is highest (1.34) at −1.35 eV. Within 1.5 eV of the Fermi level it is lowest (0.25) at +1.05 eV."]}, "run_times": {"this_property": ["Our DFT code, r²SCAN single point with density of states (12 atoms, 315 k-points, 1,728-point k-mesh for the density of states): 62 s on 16 vCPUs (AMD EPYC)."]}}